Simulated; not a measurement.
{"fragment": "SiCl2", "formula": "SiCl2", "covered_by": "Si*, 14 in the cell, or 14.4 a nm²", "face": "CsCl-type RuSi(110)", "about": "Part of a network of reactions for the thermal atomic layer deposition of RuSi on itself. The slab was cut from the crystal at rev-vdW-DF2's lattice (a = 2.931 Å), and is 6.3 Å thick, with its lowest 50% of atoms held and Ru and Si outermost. In rev-vdW-DF2 it had the lowest surface energy of 8 endings of 5 low-index faces that aren't polar, each in its smallest cell, at chemical potentials midway between those of the film's equilibria with its two neighbouring solids. In rev-vdW-DF2's tests of this slab with Cl, CO and an adatom, a finer k-mesh than the energies' moved an energy of adsorption by up to 0.03 eV (1.5%), a wider cell (where the site was the same) by 0.02 eV (1.1%), and more held layers by 0.04 eV (2.2%), where the percentages are of those energies' mean size. The film is taken to be this form of the crystal, though it may grow in another, or be amorphous.", "method": "Plane-wave PAW DFT in our DFT code. rev-vdW-DF2 made the structures and vibrations, from starts that learned potentials proposed, and r²SCAN+rVV10, optB88-vdW and RPBE are single points on those structures. optB88-vdW is close kin to rev-vdW-DF2, so their agreement shows little. RPBE has no dispersion, so it binds large fragments too weakly, to the slab and to each other. A star marks what is adsorbed. Energies are electronic, with no zero-point energy unless they say so. PET-MAD ran with D3 dispersion. The slab is Ru32Si32, with its lowest 32 atoms held, in a cell of 0.97 nm² by 25 Å, with a dipole correction. Its k-mesh is 2×2 shifted for structures and 3×3 for energies, which are extrapolated from a Gaussian smearing of 0.2 eV. Each energy had a search for lower electronic states. rev-vdW-DF2's also tested for a magnet, and the other methods have spin only where it found one. In a bond or a structure the slab's atoms are marked (s) and the layer's (l), and z is from the slab's highest atom under the layer alone. Atoms count as bonded within 1.22 times the sum of their covalent radii plus 0.1 Å, and hollows of different stacking aren't told apart. Wavenumbers are with the slab held still, so by the reduced mass the stretch of a bond to one of its atoms is too low, by up to about half where that atom is much the lighter. The layer is held still too, so the stretch of a heavy atom's bond to one of its light atoms can be several times too low. The layer serves as the surface. Its atoms stay near their places in the lowest arrangement found in which all touch the slab, and none of the slab's moves by over about 1.8 Å. Each energy is taken against that layer alone. Whatever the equation names is added to the whole layer. Whether such a layer would form, or last at a process's temperature, isn't tested here.", "the_layer_alone_in_rev-vdW-DF2": {"copies_by_their_bonds": {"Si to 1 Ru and 1 Si": 10, "Si to 2 Ru and 1 Si": 4}, "contacts_of_bonding_length_between_copies": {"Si–Si": 22}}, "known_errors": ["Against 9 binding energies of H, O and small molecules on Ru, Rh and Ir, derived from measurements, the mean absolute error was 0.33 eV (29% of the mean size) in rev-vdW-DF2, 0.49 (43%) in r²SCAN+rVV10, 0.33 (29%) in optB88-vdW and 0.29 (25%) in RPBE. In rev-vdW-DF2, all of them were too strong. RPBE's error is mostly that of NH₃ and two alkanes, which it binds too weakly or not at all. In rev-vdW-DF2, 7 differences between them of over 0.2 eV (0.61 on average) were 25% off, and 100% had the right sign. So rev-vdW-DF2 missed our pass mark (0.2 eV and 25%, with differences under 50% off and 85% right in sign). Trends between faces are barely tested. No measured case had a halogen, a precursor or a large ligand, or was on Mo or a compound.", "That check is of clean faces. Among spectators only two values were checked, water's binding among O on Ru and CO's barrier to burning among O on Rh (with 0.44 of a layer, against the measured 0.5), and the mean absolute error was 0.18 eV (20% of the mean size) in rev-vdW-DF2, 0.33 (37%) in r²SCAN+rVV10, 0.18 (21%) in optB88-vdW and 0.27 (30%) in RPBE. These are too few for a pass.", "A lower arrangement may exist. A fragment that is no step's reactant has seldom had such a start.", "Of 161 random states and tops on covered faces, a search twice as long from another seed found one lower by over 0.1 eV for 29 (18%), by 1.12 eV at most, and only a higher one for 25. It found one for 1 of the 2 that had none.", "In 14 random cases with no spin in the narrower cells, VASP's r²SCAN+rVV10 gave the saddles' heights over their two ends within 0.008 eV of this program's on average (1.0% of their mean size), and 0.04 eV at worst."], "search": "The learned potential PET-MAD relaxed 112 starts, and then 64 changes to the lowest. Another learned potential relaxed the lowest again, with more starts. DFT relaxed 4 of the proposed structures.", "reaction": "SiCl2(g) → SiCl2*", "its_energy_eV": {"covered": {"rev-vdW-DF2": -1.76, "r²SCAN+rVV10": -2.08, "optB88-vdW": -1.88, "RPBE": -1.03, "range": "1.05 eV, 62% of their mean size (0.32 eV without RPBE)", "signs": "agree"}, "clean": {"rev-vdW-DF2": -2.54, "r²SCAN+rVV10": -2.88, "optB88-vdW": -2.48, "RPBE": -1.82}}, "rise_from_the_clean_face_eV": {"rev-vdW-DF2": 0.78, "r²SCAN+rVV10": 0.8, "optB88-vdW": 0.6, "RPBE": 0.79, "range": "0.20 eV, 27% of their mean size (0.20 eV without RPBE)", "signs": "agree"}, "in_rev-vdW-DF2": {"bonded": "Si to 2 Si", "bonded_on_the_clean_face": "Si to 2 Ru and 2 Si", "bonds_to_the_slab_Å": {"Si2–Si(l)": [2.32, 2.33]}, "own_bonds_Å": {"Cl1–Si2": 2.08, "Si2–Cl3": 2.08}, "bader_charge_e": -0.23, "bader_charges_e": {"Cl1": -0.73, "Si2": 1.23, "Cl3": -0.73}, "work_function_eV": {"the_layer_alone": 4.31, "with_it": 4.7}, "wavenumbers_cm-1": "51 66 71 126 130 238 324 514 518", "structure_Å": "Cl1 0.00 0.00 5.25; Si2 0.29 -1.63 4.00; Cl3 0.70 -3.24 5.25; Si(l) 1.90 -1.34 2.34; Si(l) -1.28 -1.85 2.31"}, "doubts": ["Some of these results are doubtful; see the notes after them."], "notes_on_the_results": {"doubts": ["SiCl2* moves distant atoms of the slab or the layer by up to 0.47 Å, so its energy may include a change of the face itself."]}, "run_times": ["a search for a fragment's layers with the learned potential PET-MAD (84 atoms): 1,604 s on 16 vCPUs (AMD EPYC).", "anneals by molecular dynamics, and relaxations with a learned potential, and not DFT (78 atoms): 102 s on one shared H100.", "relaxations with a learned potential, and not DFT, 2 runs (78 to 81 atoms): 2 to 23 s each on one shared H100.", "rev-vdW-DF2 relaxation of a slab in our DFT code, 9 runs (78 to 81 atoms): 53 to 155 s each on 16 vCPUs (AMD EPYC).", "rev-vdW-DF2 single point on a slab in our DFT code, with a search for lower electronic states, 4 runs (78 to 81 atoms): 32 to 235 s each on 16 vCPUs (AMD EPYC, Intel Xeon).", "a search for a fragment's poses with the learned potential PET-MAD (81 atoms): 689 s on 16 vCPUs (Intel Xeon).", "r²SCAN+rVV10 single point on a slab in our DFT code, with a search for lower electronic states, 2 runs (78 to 81 atoms): 114 to 146 s each on 16 vCPUs (AMD EPYC).", "optB88-vdW single point on a slab in our DFT code, with a search for lower electronic states, 2 runs (78 to 81 atoms): 37 to 41 s each on 16 vCPUs (AMD EPYC, Intel Xeon).", "RPBE single point on a slab in our DFT code, with a search for lower electronic states, 2 runs (78 to 81 atoms): 26 to 78 s each on 16 vCPUs (AMD EPYC, Intel Xeon).", "rev-vdW-DF2 force constants of an adsorbate by finite differences in our DFT code (81 atoms): 261 s on 16 vCPUs (Intel Xeon)."]}